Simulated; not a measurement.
{"film": "amorphous In–Ga–Zn oxide (In:Ga:Zn = 2:2:1)", "defect": "one added H", "method": "Plane-wave PAW DFT in VASP 6.6.1, with the potentials In_d, Ga_d_GW, Zn, O and H, at 450 eV, in a periodic amorphous cell of about 72 metal atoms, made self-consistent at the one k-point (¼, ¼, ¼). Each run begins with a rough one in PBEsol, which in a charged cell gives a BRMIX warning, as it starts from neutral atoms. Every run is a single point at a structure that r²SCAN relaxed in our DFT code, in a cell that a learned potential had quenched. A defect's structure is a minimum from a search about one site. It needn't be the lowest there, nor its charge the stable one. The cell has one defect for about 100 O, and a uniform background cancels any charge. Its O are matched to the perfect film's by the least movement, which also names any vacant site, and a distance from the defect is from the nearest of that site and its H. r²SCAN and LAK are meta-GGAs, and HSE06 is a screened hybrid. A quadrupole coupling, as NMR sees it, is C_Q = eQV_zz/h, where V_zz is the largest principal value in size of the electric field gradient at the nucleus, with the atoms at rest and no spin. η is that tensor's asymmetry, from 0 to 1, and near 1 the sign of C_Q means little. Q is 2.85783 for ²H, −25.58 for ¹⁷O, 772 for ¹¹⁵In, 107 for ⁷¹Ga and 122 for ⁶⁷Zn, in mb (Pyykkö, Mol. Phys. 116, 1328, 2018), the last good to 8%. The cores are frozen, so their polarisation is left out. The atoms described are any H, any hydroxyl's O, the nearest metal to any H on metal and, where electrons are trapped, the nearby metal or pair of metals whose spheres gain most s electrons in r²SCAN. Beside an H, those must also match the metals that hold the electrons in our DFT code. If that leaves no O or no metal, the most changed one is added, which is that within 4 Å whose 1s level the defect moves most, up or down. In, Ga and Zn count as bonded to O within 2.65, 2.35 and 2.5 Å, and to H within 2.45, 2.2 and 2.25, and H to O within 1.3.", "film's_making": "The film is modelled by 8 cubic, periodic and stoichiometric cells of 168 atoms, with no surface and no hydrogen of their own. A learned potential cooled each from a melt, at 10 K/ps from 1,900 to 700 K, at no pressure. r²SCAN relaxed the cells to zero pressure, though a cube keeps a shear stress of about 1 GPa, and aged them: it put a vacancy (neutral, and +2) or a proton at each O, or a hydride beside each metal atom, relaxed, undid that and relaxed again, and kept any form that was over 0.04 eV lower with no O–O or metal–metal bond. A wider search can still find lower ones. A sputtered or ALD film isn't made so, and its structure may differ.", "known_errors": "Against PySCF's r²SCAN with all electrons in 11 small molecules, the gradients at In, Ga and Zn were on average 10 to 12% too small with the usual potentials, and 2 to 4% with semicore ones, which free the next s and p shells. With either they were about 4% too small at O, and 3% too large at H. In four cells of amorphous InGaZnO₄, semicore potentials raised In's by 10%, Ga's by 9% and Zn's by 4%. No value here is corrected for that. In five defects' cells with the usual potentials, a cutoff of 600 eV or four k-points moved an element's in r²SCAN by under 1% on average. No larger cell was tried, and no second code has repeated a film.", "lab_check": "Against seven measured couplings of Zn, Ga and O in crystalline oxides and hydroxides, r²SCAN's median miss was 20%, which misses our bar of 15%, LAK's 20% and HSE06's 18%. r²SCAN's were 20 to 26% too small at three Ga, 43% at the one Zn, and up to 17% too large at three O. With semicore potentials, which we tried afterwards, its median miss was 18%. We found none at In or H, or in a film.", "series": "Quadrupole couplings: added H atoms in amorphous In–Ga–Zn oxide (In:Ga:Zn = 2:2:1)", "cell": {"name": "cell 6, site 84", "atoms_with_no_defect": "In28 Ga28 Zn14 O98", "side_Å": 13.03, "film's_density_g/cm³": 5.88}, "charge": "−1", "hydrogen_is": "H on metal", "atoms_within_4_Å_of_the_defect_or_described_below,_by_their_numbers_in_this_cell,_xyz_in_Å": "H 168: 0.00 0.00 0.00; Ga 36: -0.63 -0.98 -0.99; O 94: -1.32 1.93 0.26; Ga 30: -1.46 0.87 1.85; O 120: 0.78 -2.07 -1.37; In 2: 1.01 2.37 0.58; O 148: 0.30 1.33 2.29; O 106: 2.39 1.14 -0.42; O 92: -1.60 -0.92 2.23; O 140: -1.22 -0.24 -2.65; O 111: -2.27 -1.73 -0.71; In 5: 2.51 -0.87 -1.36; In 26: -1.17 1.98 -2.10; O 84: 1.64 0.39 -2.88; O 137: 0.69 2.90 -1.66; O 125: 1.08 -2.96 1.94; Ga 42: 2.40 1.93 -2.14; O 87: 3.40 -1.66 0.29; In 11: -3.17 -1.88 1.19; In 0: -0.29 -2.10 3.26; O 157: -3.79 0.20 1.04", "about_this_form": ["This form came from a search for H on metal, which usually isn't the lowest at this charge: in r²SCAN a hydroxyl beside a metal–metal bond is often lower.", "The film doesn't go back once this defect is undone, so its changes include a lasting rearrangement."], "nuclei": [{"nucleus": "²H of atom 168", "is": "an H on metal", "neighbours_(and_how_many_O_each_metal_has)": "Ga at 1.54 Å (3 O); nearest O at 2.35 and 2.60 Å", "C_Q_MHz": {"r²SCAN": 0.084, "LAK": 0.087, "HSE06": 0.084}, "η": {"r²SCAN": 0.06, "LAK": 0.06, "HSE06": 0.06}}, {"nucleus": "¹⁷O of atom 94", "is": "the most changed O within 4 Å", "neighbours_(and_how_many_O_each_metal_has)": "Ga at 1.92 Å (4 O), In at 2.15 Å (6 O), In at 2.36 Å (6 O), In at 2.39 Å (6 O)", "from_the_defect_Å": 2.35, "in_the_perfect_film": "Ga at 1.88 Å (4 O), Ga at 1.95 Å (4 O), In at 2.34 Å (6 O), In at 2.45 Å (6 O)", "moved_from_there_Å": 1.27, "in_the_perfect_film_in_r²SCAN": {"C_Q_MHz": 4.44, "η": 0.55}, "C_Q_MHz": {"r²SCAN": 3.14, "LAK": 3.0, "HSE06": 3.24}, "η": {"r²SCAN": 0.73, "LAK": 0.76, "HSE06": 0.71}}, {"nucleus": "⁷¹Ga of atom 36", "is": "the nearest metal to an H on metal", "neighbours": "O at 1.82, 1.82 and 1.91 Å; H at 1.54 Å; nearest metal In at 3.01 Å", "from_the_defect_Å": 1.54, "in_the_perfect_film": "O at 1.81, 1.81, 1.88 and 1.89 Å; nearest metal In at 2.98 Å", "moved_from_there_Å": 0.25, "in_the_perfect_film_in_r²SCAN": {"C_Q_MHz": 16.0, "η": 0.86}, "C_Q_MHz": {"r²SCAN": 26.8, "LAK": 26.6, "HSE06": 27.4}, "η": {"r²SCAN": 0.78, "LAK": 0.78, "HSE06": 0.79}}], "other_atoms_within_4_Å": {"columns": "the atom (and its neighbours), its distance from the defect in Å, C_Q in MHz in the perfect film in r²SCAN, the same here in r²SCAN, LAK and HSE06, and η here in r²SCAN", "rows": ["Ga 30 (4 O) 2.51 -20.8 15.2 15.3 15.8 0.98", "O 120 (InGa2) 2.60 5.41 4.69 4.24 4.97 0.34", "In 2 (6 O) 2.64 -197 -155 -154 -164 0.91", "O 148 (In2Ga) 2.67 4.43 4.73 4.29 5.04 0.47", "O 106 (In2Ga) 2.68 4.86 5.04 4.79 5.20 0.46", "O 92 (In2Ga) 2.90 4.97 5.12 4.70 5.37 0.69", "O 140 (In2Ga2) 2.93 -4.00 -3.70 -3.56 -3.75 0.67", "O 111 (In2Ga) 2.94 5.23 4.71 4.40 4.95 0.15", "In 5 (5 O) 2.98 -227 -264 -261 -277 0.90", "In 26 (6 O) 3.11 -137 -208 -208 -219 0.42", "O 84 (InGa2) 3.34 -2.48 2.63 2.51 2.70 0.82", "O 137 (In3Ga) 3.41 2.88 2.77 2.62 2.92 0.60", "O 125 (InGaZn) 3.70 5.27 5.05 4.63 5.27 0.49", "Ga 42 (5 O) 3.76 -20.3 -20.8 -20.9 -21.6 0.25", "O 87 (In2Ga) 3.80 4.88 4.82 4.37 5.09 0.59", "In 11 (6 O) 3.88 250 198 197 207 0.67", "In 0 (5 O, was 4 O) 3.89 -227 -227 -224 -239 0.26", "O 157 (InGa2) 3.94 3.71 3.15 3.00 3.27 0.69"]}, "run_times": ["r²SCAN ground state, with core levels and field gradients, in VASP, 2 runs (168 to 169 atoms): 792 to 1,223 s each on 16 vCPUs (Intel Xeon).", "LAK ground state, with core levels and field gradients, in VASP (169 atoms): 715 s on 16 vCPUs (Intel Xeon).", "HSE06 ground state, with core levels and field gradients, in VASP (169 atoms): 2,278 s on 16 vCPUs (AMD EPYC)."]}